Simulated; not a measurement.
{"material": "amorphous SiO₂/largely crystalline HfO₂ with an oxide layer of 75% Sc and 25% Y", "family": "dipole layers between amorphous silica and largely crystalline hafnia", "design": {"dopant": "Y", "codopant": "Sc", "share": 75}, "added_cations_1e14_per_cm2": {"Sc": 5.44, "Y": 1.81}, "method": "Learned potentials made this structure. NEP89 quenched the two films, and PET-MAD relaxed them, and then, with every mass set to 25 u, melted the middle of the stack at 5000 K, held it at 3200 K for 4.5 ps, cooled it to 1400 K in 9 ps and then to 100 K, and relaxed it. r²SCAN at 500 eV (PAW, Γ point, dipole correction) then relaxed it for up to 12 steps, towards 0.12 eV/Å. Atoms tagged 0 stayed where the potentials put them, and those tagged 2 moved as one body. The undoped stacks' and crystalline oxides' values were calculated beforehand in the DFT code, with the same PAW files. A threshold shift is the vacuum step of a blank, which is the same stack with a layer of HfO₂, less this stack's.", "check_against_measurements": "This method missed its check: for six elements, differences between mean shifts were 0.32 V off, where 0.25 was allowed and predicting no change gives 0.44. That supports a large change's direction, and not its size. The other quantities are unchecked. Measured with Sc alone, in other stacks: −0.05 V for a whole film of its oxide, with fixed charge taken out (Adachi et al., ECS Transactions 11(4), 157, 2007). Measured with Y alone, in other stacks: −0.14 V for 0.1 nm of its oxide, and −0.22 V for 0.7 nm (Zheng et al., IEEE Transactions on Electron Devices, 2022).", "limits": "There is no silicon channel, gate metal or fixed charge, and the layer was put at the interface by hand. The potentials have no explicit long-range electrostatics. PET-MAD's energies favour large dipoles more than r²SCAN's do, so it probably exaggerates differences between layers. The slab's free faces can set its gap. The melt's height is fixed by an assumed volume for each oxide, which the added thickness mostly repeats.", "note": "This is one small glass. Its step scatters from glass to glass by 0.6 to 1.2 V, depending on the layer, so only the mean of many is a prediction. A state's shares are as the DFT code divides it among the atoms, and another division would give other shares.", "zero_of_the_shifts": "The blank only adds HfO₂ to HfO₂, which should shift nothing, yet its vacuum step lies 0.26 ± 0.05 V from that of the stack with no layer, for an unknown cause. So the zero of these shifts is unsure by about that much, and those from the blank were mostly more negative than the measured ones. This layer's mean shift is negative from the blank and positive from the stack with no layer, so the calculation doesn't show which way it moves a threshold.", "threshold_shift_of_all_cells_V": {"mean": -0.136, "standard_error": 0.066, "cells": 128, "mean_from_the_stack_with_no_layer": 0.129}, "r2SCAN": {"vacuum_step_hafnia_less_silica_eV": -1.532, "slab_gap_eV": 3.961, "highest_filled_state_shares": {"Si": 0.03, "O": 0.95, "Hf": 0.0, "Sc": 0.01, "Y": 0.01}, "lowest_empty_state_shares": {"Si": 0.01, "O": 0.25, "Hf": 0.09, "Sc": 0.65, "Y": 0.0}, "threshold_shift_V": 0.006, "largest_force_left_eV_per_angstrom": 0.104, "dopants": {"Sc": {"effective_coordination_number": 4.95, "oxygen_bond_angstrom": 2.079, "share_of_its_oxygens_on_Si": 0.42, "share_of_its_oxygens_on_Hf": 0.67}, "Y": {"effective_coordination_number": 4.52, "oxygen_bond_angstrom": 2.221, "share_of_its_oxygens_on_Si": 0.7, "share_of_its_oxygens_on_Hf": 0.4}}, "Si_O_Si_bridges": 41, "oxygens_on_one_Si": 14, "O_O_bonds": 0}, "structure_from_the_learned_potentials": {"cell_angstrom": [10.5, 10.5, 29.0], "elements": "Si Si O O Si O Si O Si Si O O O O O O Si O O Si O O Si O O O O O Si O O O O Si O O Si Si O O Si O Si Si O O Si Si O O O O O O Si O O O O O O O Si O O Si O Si Si O O Si O O O Hf Hf O Hf Hf O Hf Hf O O O O O O Hf O O O O O O O O O Hf Hf O O O Hf Hf O O O Hf O O O O Hf O Hf O O Hf Hf O Hf Hf Hf Hf O O O O O Hf O Hf O O O O O Hf O O O Hf Sc Sc Sc O O O Y O Sc O O Y O O O O Sc O O Sc", "tags": "10101111000111100010000110110000000110011110001110101001110001100001000111221222111212212211122122212112111212222121112212112121112222112121112211111111111111111111", "positions_angstrom": [[10.135, 5.223, 10.992], [3.743, 7.962, 6.241], [2.403, 9.344, 14.211], [6.683, 7.696, 8.136], [2.091, 6.026, 12.871], [1.317, 7.9, 9.539], [5.958, 9.405, 13.917], [2.703, 5.605, 9.28], [7.82, 4.75, 7.294], [2.595, 2.684, 7.571], [5.491, 1.182, 6.408], [4.884, 10.437, 13.164], [5.608, 4.706, 13.046], [6.827, 1.628, 12.616], [6.518, 9.628, 10.095], [7.615, 5.301, 8.813], [2.109, 6.927, 8.551], [10.08, 1.79, 8.407], [6.446, 6.901, 10.588], [6.416, 6.373, 9.021], [4.412, 10.348, 8.37], [3.906, 3.559, 7.89], [4.159, 0.345, 6.833], [9.789, 9.261, 10.524], [6.404, 8.391, 12.616], [9.396, 4.462, 7.131], [4.276, 2.528, 12.577], [4.753, 0.862, 10.835], [6.806, 7.455, 6.525], [1.114, 6.364, 7.419], [6.284, 1.548, 8.904], [2.072, 2.208, 9.007], [2.573, 7.153, 5.389], [4.028, 4.717, 9.011], [5.128, 5.672, 8.358], [0.136, 3.922, 10.083], [10.187, 8.0, 9.61], [6.64, 1.864, 7.339], [7.368, 5.939, 6.269], [2.988, 4.672, 12.789], [0.046, 10.402, 11.45], [8.923, 4.94, 12.007], [1.603, 10.099, 15.391], [9.496, 8.738, 6.597], [3.752, 9.564, 5.941], [1.523, 3.654, 6.897], [5.308, 1.322, 12.304], [0.51, 2.382, 9.602], [4.506, 4.272, 10.532], [0.493, 5.216, 5.201], [9.681, 6.542, 10.113], [6.892, 3.44, 7.062], [9.706, 0.025, 12.786], [9.544, 8.254, 8.158], [1.056, 6.641, 5.827], [0.92, 5.835, 11.806], [1.564, 9.92, 11.564], [0.173, 1.417, 10.831], [3.296, 7.754, 7.806], [2.926, 1.389, 6.68], [8.011, 1.134, 6.941], [2.796, 0.04, 16.502], [4.357, 4.079, 12.157], [10.473, 7.84, 5.644], [5.292, 7.533, 5.909], [9.605, 1.288, 6.913], [10.063, 10.273, 6.531], [5.482, 0.284, 9.525], [0.107, 3.94, 6.193], [7.954, 8.522, 6.054], [10.096, 2.412, 5.805], [5.888, 8.422, 10.994], [5.971, 9.254, 20.137], [8.496, 2.037, 16.081], [1.856, 3.924, 21.982], [8.576, 0.423, 23.363], [7.09, 2.402, 17.52], [4.574, 7.429, 21.788], [3.329, 0.425, 23.373], [5.99, 2.175, 22.263], [9.352, 6.956, 17.487], [6.961, 7.576, 19.591], [5.371, 4.464, 15.2], [9.827, 3.927, 21.777], [0.442, 2.106, 20.209], [9.826, 0.426, 21.781], [4.625, 2.179, 23.739], [0.55, 0.808, 15.209], [4.575, 0.429, 21.785], [0.743, 5.675, 22.263], [1.18, 5.451, 16.777], [0.383, 0.328, 18.069], [10.225, 3.526, 18.225], [9.824, 7.426, 21.778], [1.855, 7.427, 21.983], [5.017, 8.698, 15.038], [9.873, 2.178, 23.737], [7.433, 9.176, 23.787], [7.433, 5.671, 23.792], [10.143, 7.302, 19.472], [5.99, 9.175, 22.265], [3.205, 7.231, 12.781], [3.356, 7.888, 16.918], [2.182, 2.176, 23.799], [2.756, 6.006, 17.601], [1.846, 9.304, 18.131], [7.363, 3.816, 18.97], [2.184, 9.176, 23.798], [1.921, 2.646, 17.13], [3.328, 7.426, 23.375], [7.105, 0.425, 21.972], [4.575, 3.933, 21.788], [1.855, 0.426, 21.985], [5.835, 2.162, 20.193], [0.742, 2.175, 22.267], [6.43, 7.644, 17.627], [7.655, 6.343, 16.383], [5.128, 3.354, 17.718], [9.874, 9.172, 23.738], [8.579, 7.422, 23.364], [1.734, 3.169, 19.012], [7.432, 2.173, 23.786], [9.644, 0.222, 19.666], [4.764, 0.487, 19.68], [0.741, 9.175, 22.266], [5.183, 4.004, 19.588], [7.105, 3.925, 21.973], [5.836, 5.838, 20.095], [8.641, 8.835, 19.552], [3.892, 5.573, 15.896], [7.102, 7.423, 21.979], [3.328, 3.925, 23.374], [9.874, 5.673, 23.734], [8.578, 3.923, 23.362], [0.66, 9.192, 20.033], [3.296, 1.85, 19.248], [4.625, 5.676, 23.749], [5.546, 0.668, 17.682], [2.182, 5.676, 23.794], [9.195, 4.207, 19.761], [3.685, 9.535, 18.819], [1.492, 7.375, 18.542], [4.627, 9.178, 23.744], [5.988, 5.673, 22.271], [3.832, 1.908, 16.862], [3.14, 9.248, 12.233], [4.957, 9.114, 17.091], [8.444, 6.115, 19.778], [0.41, 5.46, 20.103], [8.328, 1.329, 18.739], [7.468, 6.176, 12.974], [0.902, 8.824, 16.222], [10.424, 1.895, 16.829], [8.924, 6.524, 14.844], [6.354, 6.358, 14.863], [8.434, 1.11, 13.984], [4.894, 2.555, 15.333], [4.334, 8.544, 10.819], [7.212, 10.002, 14.654], [1.524, 6.417, 14.348], [0.155, 6.869, 15.85], [7.09, 4.406, 16.357], [3.193, 4.674, 19.091], [3.317, 7.5, 14.868]]}, "structure_after_r2SCAN": {"cell_angstrom": [10.5, 10.5, 29.0], "elements": "Si Si O O Si O Si O Si Si O O O O O O Si O O Si O O Si O O O O O Si O O O O Si O O Si Si O O Si O Si Si O O Si Si O O O O O O Si O O O O O O O Si O O Si O Si Si O O Si O O O Hf Hf O Hf Hf O Hf Hf O O O O O O Hf O O O O O O O O O Hf Hf O O O Hf Hf O O O Hf O O O O Hf O Hf O O Hf Hf O Hf Hf Hf Hf O O O O O Hf O Hf O O O O O Hf O O O Hf Sc Sc Sc O O O Y O Sc O O Y O O O O Sc O O Sc", "tags": "10101111000111100010000110110000000110011110001110101001110001100001000111221222111212212211122122212112111212222121112212112121112222112121112211111111111111111111", "positions_angstrom": [[10.016, 5.209, 10.919], [3.743, 7.962, 6.241], [2.222, 9.138, 14.139], [6.683, 7.696, 8.136], [1.973, 5.898, 12.8], [1.306, 7.87, 9.561], [5.805, 9.28, 13.912], [2.71, 5.61, 9.283], [7.82, 4.75, 7.294], [2.595, 2.684, 7.571], [5.491, 1.182, 6.408], [4.748, 10.317, 13.142], [5.458, 4.546, 13.013], [6.692, 1.539, 12.689], [6.469, 9.584, 10.124], [7.615, 5.301, 8.813], [2.109, 6.927, 8.551], [10.08, 1.79, 8.407], [6.392, 6.865, 10.587], [6.416, 6.373, 9.021], [4.412, 10.348, 8.37], [3.906, 3.559, 7.89], [4.159, 0.345, 6.833], [9.804, 9.316, 10.443], [6.252, 8.275, 12.62], [9.396, 4.462, 7.131], [4.117, 2.403, 12.549], [4.728, 0.824, 10.816], [6.806, 7.455, 6.525], [1.114, 6.364, 7.419], [6.284, 1.548, 8.904], [2.072, 2.208, 9.007], [2.573, 7.153, 5.389], [4.028, 4.717, 9.011], [5.128, 5.672, 8.358], [0.074, 3.944, 10.0], [10.177, 8.007, 9.604], [6.64, 1.864, 7.339], [7.368, 5.939, 6.269], [2.836, 4.525, 12.694], [0.028, 10.439, 11.397], [8.783, 4.9, 11.897], [1.375, 9.872, 15.298], [9.496, 8.738, 6.597], [3.752, 9.564, 5.941], [1.523, 3.654, 6.897], [5.187, 1.221, 12.322], [0.5, 2.404, 9.591], [4.468, 4.186, 10.505], [0.493, 5.216, 5.201], [9.602, 6.58, 10.105], [6.892, 3.44, 7.062], [9.653, -0.058, 12.713], [9.544, 8.254, 8.158], [1.056, 6.641, 5.827], [0.799, 5.788, 11.747], [1.566, 10.023, 11.501], [0.123, 1.48, 10.844], [3.296, 7.754, 7.806], [2.926, 1.389, 6.68], [8.011, 1.134, 6.941], [2.525, -0.188, 16.442], [4.222, 3.944, 12.1], [10.473, 7.84, 5.644], [5.292, 7.533, 5.909], [9.605, 1.288, 6.913], [10.063, 10.273, 6.531], [5.485, 0.273, 9.52], [0.107, 3.94, 6.193], [7.954, 8.522, 6.054], [10.096, 2.412, 5.805], [5.797, 8.373, 10.988], [5.658, 8.957, 20.038], [8.284, 1.841, 16.038], [1.532, 3.622, 21.889], [8.251, 0.121, 23.271], [6.829, 2.118, 17.44], [4.25, 7.126, 21.696], [3.005, 0.123, 23.28], [5.666, 1.872, 22.17], [9.151, 6.744, 17.37], [6.689, 7.283, 19.536], [5.159, 4.244, 15.13], [9.502, 3.625, 21.685], [0.126, 1.84, 20.115], [9.501, 0.124, 21.689], [4.301, 1.876, 23.647], [0.32, 0.587, 15.134], [4.25, 0.126, 21.693], [0.418, 5.373, 22.171], [0.948, 5.191, 16.664], [0.092, 0.064, 17.984], [9.947, 3.256, 18.131], [9.5, 7.124, 21.686], [1.531, 7.125, 21.891], [4.849, 8.579, 15.021], [9.549, 1.875, 23.645], [7.109, 8.874, 23.695], [7.108, 5.369, 23.7], [9.88, 7.011, 19.342], [5.666, 8.873, 22.173], [3.112, 7.074, 12.713], [3.127, 7.65, 16.83], [1.858, 1.873, 23.706], [2.508, 5.757, 17.502], [1.554, 9.049, 18.028], [7.088, 3.501, 18.898], [1.859, 8.874, 23.705], [1.687, 2.418, 17.09], [3.003, 7.123, 23.282], [6.78, 0.123, 21.879], [4.251, 3.63, 21.695], [1.53, 0.123, 21.892], [5.553, 1.868, 20.113], [0.418, 1.872, 22.174], [6.187, 7.376, 17.575], [7.431, 6.109, 16.316], [4.868, 3.074, 17.642], [9.55, 8.869, 23.645], [8.254, 7.119, 23.272], [1.461, 2.939, 18.965], [7.107, 1.87, 23.694], [9.349, -0.078, 19.568], [4.46, 0.223, 19.606], [0.417, 8.872, 22.174], [4.898, 3.709, 19.505], [6.781, 3.623, 21.88], [5.561, 5.539, 20.009], [8.364, 8.534, 19.47], [3.679, 5.341, 15.821], [6.777, 7.121, 21.887], [3.003, 3.623, 23.282], [9.549, 5.37, 23.642], [8.254, 3.62, 23.27], [0.369, 8.902, 19.938], [3.012, 1.628, 19.235], [4.3, 5.374, 23.657], [5.248, 0.403, 17.605], [1.857, 5.374, 23.702], [8.916, 3.9, 19.666], [3.372, 9.293, 18.749], [1.237, 7.107, 18.435], [4.302, 8.875, 23.651], [5.663, 5.37, 22.178], [3.576, 1.663, 16.761], [3.014, 9.118, 12.198], [4.731, 8.861, 17.088], [8.176, 5.815, 19.606], [0.139, 5.157, 20.006], [8.008, 1.002, 18.662], [7.282, 6.029, 12.922], [0.657, 8.601, 16.111], [10.208, 1.663, 16.756], [8.7, 6.266, 14.756], [6.118, 6.196, 14.832], [8.348, 0.928, 13.962], [4.68, 2.336, 15.261], [4.249, 8.476, 10.781], [7.093, 9.835, 14.617], [1.409, 6.267, 14.281], [-0.054, 6.638, 15.722], [6.842, 4.186, 16.297], [2.929, 4.428, 18.988], [3.213, 7.295, 14.805]]}, "run_times": ["melt and quench of 2 cells with the learned potential PET-MAD, 64 runs (164 atoms): 3,015 to 5,520 s each on 4 vCPUs (AMD EPYC, Intel Xeon).", "r²SCAN relaxation, 128 runs (164 atoms): 101 to 997 s each on 16 vCPUs (AMD EPYC, Intel Xeon).", "HSE06 single point, 4 runs (164 atoms): 421 to 898 s each on 16 vCPUs (AMD EPYC, Intel Xeon)."]}